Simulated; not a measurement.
{"formula": "BaPdS2", "space_group": "Cmcm", "property": "point defect", "of": {"defect": "N on S's site"}, "method": {"name": "HSE06 supercell at one k-point, with the atoms held where r²SCAN+rVV10 left them after a search in PBEsol, and corrected for its size", "program": "VASP 6.6.1, with our DFT code for the band gap and the permittivities, and pydefect 0.10.1 for the correction", "known_error": "Only two deep acceptors' levels were checked, which were 0.06 and 0.13 eV deeper than measured."}, "caution": "Some of these results are doubtful; see the notes after them.", "structure": {"cell": {"a": 6.782, "b": 10.663, "c": 5.6}, "sites": [["Ba", "4c", 0, 0.3496, 0.25], ["Pd", "4a", 0, 0, 0], ["S", "8g", 0.2374, 0.0965, 0.25]], "relaxed_in": "r²SCAN+rVV10", "starting_structure": "a calculated one from the Materials Project"}, "values": {"host_band_gap_eV": 1.19, "stable_charges": [1, 0], "further_charges_may_be_stable": true, "transition_levels": [{"charges": "+1/0", "above_valence_band_eV": 0.71, "below_conduction_band_eV": 0.48}]}, "ground_state": {"method": "r²SCAN+rVV10", "program": "our DFT code", "energy_above_hull_meV_per_atom": 15, "magnetic_order": "none"}, "notes_on_the_results": {"notes": ["Charges from +3 to −1 were calculated, in a supercell of 48 atoms whose images lie 10.7 Å apart. There, at one mean-value k-point, away from Γ, VASP relaxed 16 defect structures with PBEsol, and then, with r²SCAN+rVV10, the best at each charge that the defect held. A relaxation stops, often at its first step in the second functional, once it is predicted to gain under 4 meV more in the first or 8 meV in the second, and that gain is counted. One that runs out of steps may have up to 50 meV left. The size correction (after Kumagai and Oba) uses a static permittivity of 10 to 27 by axis, from our DFT code's perturbation theory with r²SCAN. That functional gives this crystal a direct gap of only 0.32 eV, so the permittivity is a rough one, from a coarse k-mesh that avoids the points of high symmetry.", "VASP then ran HSE06 on three of the defect's structures and on the perfect cell, with the atoms held. Those are the states that were stable in r²SCAN or might become so, and the hybrid hasn't tested any other charge. The valence-band top is the perfect cell's highest level, moved by r²SCAN's step from its k-point to the true top, and the gap of 1.2 eV is HSE06's by our DFT code.", "As the Fermi level rises through the gap, the defect's charge goes from +1 to 0. (+1/0) lies 0.71 eV above the valence-band top and 0.48 eV below the conduction-band bottom. No negative state was found to be stable in the gap (though the crossing (0/−1) lies only 0.12 eV inside the conduction band).", "Counting from the valence-band top, the study from r²SCAN+rVV10's energies, in the same gap, has (+1/0) at 0.32 eV.", "At a charge of 0, with one unpaired electron and 74% of the atoms' spin on one N, it has 2 Pd at 1.96 Å and 2 Ba at 2.99 to 3.17 Å, where S had 2 Pd at 2.37 Å and 4 Ba at 3.14 to 3.37 Å (of which 2 Ba are now 3.69 to 3.72 Å away), and lies 0.5 Å off the site. At a charge of +1, it has 1 S at 1.70 Å, 2 Pd at 2.06 Å and 1 Ba at 2.74 Å, where S had 2 Pd at 2.37 Å and 4 Ba at 3.14 to 3.37 Å (of which 3 Ba are now 4.29 to 4.40 Å away), and lies 1.4 Å off the site.", "Not every starting structure settled in the search for a distortion that traps a hole at a charge of −1, so a lower state at a charge of 0 may have been missed.", "By a count of its electrons this N is a single acceptor, with a closed shell at a charge of −1. That misses being stable by no more than this method can err, so it may well be stable. Only the nearest neighbours are listed, so longer bonds may be left out.", "The remaining notes are on the crystal's structure and ground state.", "In r²SCAN+rVV10, a gap as narrow as this crystal's is often half the real one, or less."]}, "run_times": {"this_property": ["Our DFT code, r²SCAN single point, 2 runs (8 atoms): 9 s (48 k-points) and 11 s (192 k-points) on 4 vCPUs (AMD EPYC).", "Our DFT code, r²SCAN single point with band energies, 3 runs (8 atoms): from 6 s (105 k-points, bands at 4 k-points) to 20 s (120 k-points, bands at 108 k-points) on 4 vCPUs (AMD EPYC), summing to 37 s.", "Our DFT code, HSE06 single point with band energies (8 atoms, 105 k-points, bands at 1 k-point): 78 s on 16 vCPUs (AMD EPYC).", "Our DFT code, r²SCAN DFPT permittivity and Born charges with their ground state (8 atoms, 48 k-points): 3.3 min on 4 vCPUs (AMD EPYC).", "Our DFT code, r²SCAN DFPT Γ-point phonons with their ground state (8 atoms, 48 k-points): 5.0 min on 16 vCPUs (AMD EPYC).", "pydefect, finite-size charge corrections, 23 runs: 2 to 4 s each on 4 vCPUs, summing to 59 s.", "Its runs, timed or not, include those on the perfect crystal, and the semilocal search for the defect's structures."]}}